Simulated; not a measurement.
{"formula": "Ga7AlP8", "space_group": "F-43m", "property": "point defect", "of": {"defect": "interstitial Ga"}, "method": {"name": "r²SCAN supercell at one k-point, searched from several starting structures in PBEsol, corrected for its size, and set against HSE06's band edges", "program": "VASP 6.6.1, with our DFT code for the band edges and the permittivity, and pydefect 0.10.1 for the correction", "known_error": "This sort of defect wasn't checked systematically, but donors' levels deeper than 0.1 eV were 0.4 eV from measured ones on average, and anion vacancies' 0.6 eV; formation energies were 0.5 eV off for Schottky and Frenkel pairs, nearly all in halides, and a like calculation of neutral oxygen vacancies was 0.8 eV off."}, "notes": ["The remaining notes are on the crystal's structure and ground state.", "The gap in r²SCAN is typically 20 to 30% too narrow, by our tests."], "caution": "Some of these results are doubtful; see the notes after them.", "values": {"host_band_gap_eV": 2.27, "stable_charges": [3, 1], "further_charges_may_be_stable": true, "transition_levels": [{"charges": "+3/+1", "above_valence_band_eV": 0.67, "below_conduction_band_eV": 1.6}], "formation_energy_with_fermi_level_at_valence_band_top_eV": {"+3": 0.86, "+2": 1.66, "+1": 2.2}, "formation_energy_with_fermi_level_in_mid_gap_eV": 3.33, "growth_for_these_energies": {"favours_the_defect": "most", "chemical_potentials_from_elements_at_0_K_eV": {"Ga": 0.0}, "in_equilibrium_with": ["elemental Ga"]}, "opposite_growth": {"chemical_potentials_from_elements_at_0_K_eV": {"Ga": -1.05}, "in_equilibrium_with": ["elemental P", "solid AlP from the Materials Project"], "adds_to_formation_energy_eV": 1.05}}, "structure": {"cell": {"a": 10.912}, "sites": [["Ga", "4a", 0, 0, 0], ["Ga", "24g", 0.0001, 0.25, 0.25], ["Al", "4b", 0.5, 0.5, 0.5], ["P", "16e", 0.375, 0.375, 0.375], ["P", "16e", 0.875, 0.875, 0.875]], "relaxed_in": "r²SCAN", "starting_structure": "an ordered model of a disordered alloy, made by putting other elements into a structure from the Materials Project or the Crystallography Open Database and relaxing it with the learned potential PET-OMat"}, "ground_state": {"method": "r²SCAN", "program": "our DFT code", "energy_above_hull_meV_per_atom": 2, "magnetic_order": "none"}, "notes_on_the_results": {"notes": ["Charges from +3 to +1 were calculated, in a supercell of 64 atoms whose images lie 10.9 Å apart. There, at one mean-value k-point, away from Γ, VASP relaxed 14 defect structures with PBEsol, and then, with r²SCAN, the best at each charge that the defect held. A relaxation stops, often at its first step in the second functional, once it is predicted to gain under 4 meV more in the first or 8 meV in the second, and that gain is counted. One that runs out of steps may have up to 50 meV left. The size correction (after Kumagai and Oba) uses a static permittivity of 11.2.", "Aligned by the mean electrostatic potential, HSE06's valence-band top lies 0.26 eV below r²SCAN's, and its conduction-band bottom 0.14 eV above r²SCAN's, whose gap is 1.87 eV with the supercell's settings. Unless it is said below, a deep level stays put while those edges move, so its depth changes by that edge's shift.", "The level (+3/+1) takes more than one electron at once (negative U), and there the charge +2 lies 0.14 eV higher.", "At a charge of +3, it has 4 P at 2.32 to 2.45 Å, and one Al atom has moved 2.7 Å away from it. At a charge of +1, it has 1 Al at 2.53 Å, 3 Ga at 2.56 Å and 6 P at 2.69 to 2.84 Å.", "These energies put the crystal 2 meV per atom above its competing phases of other formulas, which is within the functional's error, so it is taken as level with them, which narrows the chemical potentials' range or fixes them.", "At a charge of +3 the defect can capture an electron from the conduction-band bottom, which frees 1.46 eV. Its luminescence isn't settled, since the runs of the two charges have the added atom or a neighbour in quite different places, which may be other forms, or only other sites of the same kind, so these numbers are only for information. The atoms then move, and give 0.07 eV to phonons, so the emission peaks at 1.39 eV. Of that relaxation, 0.06 eV is the correction for the cell's size, mostly for the ions' polarisation beyond it. The motion and its forces are only those within the cell. They relax too little within the cell for the phonons' energy to be told from noise, but by a classical estimate the band is 0.14 eV wide at half its height at 300 K. The two states' parabolas cross 7.2 eV up, which is the classical barrier to capture without light. Any error in HSE06's gap passes into these energies. This capture is at the level (+3/+2), 0.81 eV above the valence-band top and 1.46 eV below the conduction-band bottom. That isn't among the levels above, since the state at a charge of +2 misses being stable by 0.14 eV where it comes nearest. In that state, with one unpaired electron and 34% of the atoms' spin on one Ga, it has 4 P at 2.41 to 2.44 Å, 5 Ga at 2.85 Å and 1 Al at 2.85 Å. The atoms' path between the two charges isn't known, so the phonons' energy, the Huang–Rhys factor and the barrier can't be trusted. With so little relaxation the barrier can't be told from noise either. In our tests in GaN, this method's emission peaks were 0.15 to 0.9 eV too low.", "No run was made at a negative charge, since the search stops where PBEsol shows no level of the defect's own for more electrons, so such a state isn't ruled out. At charges of +3 and +1, six of the structures began with this Ga exchanged with a nearby Al, or in a further void, between cations. Low-lying results were relaxed at neighbouring charges too. The promising ones were relaxed with r²SCAN too, and were to count only where they lay over 0.05 eV below the best other structure. In VASP's runs with r²SCAN, those led to a lower structure than the rest of the search did, by 0.56 eV at +3 and 0.08 eV at +1. At +3 this Ga has taken the place of one Al, and lies 0.14 Å from that site. So the defect is there really Ga on Al's site, with an interstitial Al 2.88 Å away. At +3 that Al has 4 P at 2.36 Å. At +1 this Ga still lies between the sites, and has taken no other element's. No barrier between the forms was calculated, so a higher one may persist, with other levels. With a shallow or a trapped carrier, the defect keeps the form that it has at the charge which binds that carrier. Not every stable charge has that form, and a level between two forms holds only in equilibrium, since the atoms have to change places. At +2 a structure with this Ga on Al's site and one with it as an ordinary interstitial are about equally low, so which of them the defect takes is uncertain. At +1 two structures with this Ga as an ordinary interstitial are about equally low, so which of them the defect takes is uncertain. The distortions that might trap a carrier at +3 were sought only on the Ga and the atoms nearest it, which needn't include the displaced Al. Once this Ga has the site of one Al, and that atom lies about 4.2 Å away or more, the two are taken as separate defects, and aren't counted here. Those may together cost less.", "Where this defect's charge is +3, an atom has left its site, or a carrier lies some way off, so the defect has no clear centre. The size correction's point charge is then put at whichever of several places, among the defect's parts, makes the correction largest. One point charge describes so extended a defect only roughly, so that energy and its levels are less sure.", "No charge more negative than +1 was calculated. The defect may rearrange again to take more carriers, so which of those are stable isn't known.", "These numbers aren't settled, and are only for information. With the Fermi level at the valence-band top, the formation energy came out at 4.43 eV at a charge of 0. Counted from the valence-band top, the runs put the level (+1/0) at 2.23 eV.", "The size correction reaches 1.6 eV, so the energy at a charge of +3 is less sure. Each charge's spin was chosen in PBEsol, at a k-point that splits degenerate levels, so a higher one may be the true one. Only its likeliest places were calculated, so a lower one may have been missed. Only the nearest neighbours are listed, so longer bonds may be left out."]}, "run_times": {"this_property": ["Our DFT code, r²SCAN single point (16 atoms, 3×3×3 k-mesh): 6 s on 4 vCPUs (AMD EPYC).", "Our DFT code, HSE06 single point with band energies (16 atoms, 3×3×3 k-mesh, bands at 2 k-points): 29 s on 16 vCPUs (AMD EPYC).", "Our DFT code, r²SCAN single point with band energies (16 atoms, 4×4×4 k-mesh, bands at 4 k-points): 12 s on 4 vCPUs (AMD EPYC).", "Our DFT code, r²SCAN DFPT Γ-point phonons, permittivity and Born charges with their ground state (16 atoms, 4×4×4 k-mesh, 4×4×4 k-mesh for the density and further k-points of its own for the field's response): 49 s on 16 vCPUs (AMD EPYC).", "pydefect, finite-size charge corrections, 22 runs: 2 to 4 s each on 4 vCPUs, summing to 64 s.", "Its runs, timed or not, include those on the perfect crystal, and any on an element, but not those behind its hull of competing phases."]}}